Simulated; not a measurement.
{"material": "VPd₂ on 3C-SiC(001)", "family": "contacts to silicon carbide", "design": {"semiconductor": "3C-SiC", "face": "(001)", "contact": "VPd2"}, "name": "VPd₂ on 3C-SiC(001)", "semiconductor": "3C-SiC", "semiconductor_face": "(001)", "contact": "VPd2", "contact_structure": "relaxed from COD 1523676", "contact_space_group": "Immm", "spin": "none, so any magnetic order is left out", "terminating_element": null, "segregated_element": null, "method": "Periodic cells of alternating semiconductor and contact, each with two interfaces and its own orientation of the contact, which takes the strain. The learned potential PET-MAD chose each cell's endings and arrangement. Our DFT code then relaxed all but the semiconductor's middle in r²SCAN (PAW, 480 eV). A barrier joins r²SCAN's Fermi level to the bulk's HSE06 band edges through the electrostatic potential in that middle, with spin–orbit coupling in the valence edge. It and the interface energy are means of the cell's two interfaces. The interface energy is against the bulk semiconductor and the strained contact, whose strain energy is the learned potential's, at the chemical potentials given, which are in the middle of any range that is left free, and against the pure element for any added atoms. That with no reservoir has each cell at the potentials that favour it least, of those that the two crystals allow. A relaxation has settled once its forces are under 0.12 eV/Å and the next step promises under 0.03 eV, or once they are under 0.35 eV/Å and two steps have gained under 0.03 eV.", "check_against_measurements": {"summary": "This method failed its comparison with measurements on such contacts. Against 8 published barriers of cleanly laid or reacted contacts on bare 6H-SiC, it was 0.39 eV off (root mean square), and 0.18 eV too high on average. Seven more, on oxygen-covered 3C-SiC, were 0.71 eV too low. Over all 15, the difference between two contacts was 0.51 eV off, which is worse than the 0.41 eV of predicting none, and had the right sign in only 12 of 23 pairs that differ by 0.2 eV or more. Most compounds, and interface energies, are unchecked. The calculated gaps are 0.11 to 0.14 eV under the measured ones in Hara's thesis (Kyoto University). So these values are this method's, and aren't known to be a real contact's.", "properties": {}}, "notes": ["with one cell, the barrier is that of the arrangement found, and another search could give a different one", "every interface is clean and at 0 K; the search lets the outer 3 to 4 Å of each crystal mix, which for a reactive metal can take up most or all of the contact, as that may be only 11 Å thick", "the search is short and can miss the lowest arrangement, and the barriers have no image lowering or band bending", "the k-mesh is shifted to leave out the zone's centre, so states at a band's very edge aren't sampled; a negative barrier means that the Fermi level lies in the band, and its size is rough", "VASP supplied the band edges' small steps from the k-mesh to the true extrema, and the spin–orbit shift"], "electron_barrier_eV": 0.53, "hole_barrier_eV": 1.69, "hse06_band_gap_eV": 2.22, "interface_energy_J_per_m2": 1.15, "interface_energy_with_no_reservoir_J_per_m2": 1.97, "values_are": "means over the cells", "cells_without_a_result": 0, "barrier_standard_error_eV": 0.27, "barrier_standard_error_is": "from the 0.27 eV by which such a contact's cells usually scatter", "chemical_potentials_against_the_elements_eV": {"Si": -0.36, "C": -0.36, "V": -0.42, "Pd": -0.21}, "cells": [{"contact_face": "(011)", "contact_strains_percent": [6.8, -4.1], "area_angstrom2": 37.9, "formula": "C40Pd23Si48V9", "electron_barrier_eV": 0.53, "hole_barrier_eV": 1.69, "interface_energy_J_per_m2": 1.15, "rough_electron_barriers_at_the_semiconductors_upper_and_lower_faces_from_the_field_in_its_middle_eV": [0.65, 0.42], "k_mesh": [4, 4, 1], "largest_force_eV_per_angstrom": 0.104, "relaxation_settled": true, "thickest_mixed_layer_angstrom": 0.9, "contact_atoms": 32, "contact_atoms_over_3.6_angstrom_from_the_semiconductors": 16, "structure_from_the_learned_potential": {"lattice_angstrom": [[6.157, 0.0, 0.0], [0.0, 6.157, 0.0], [3.021, 2.869, 37.645]], "species": ["V", "V", "V", "Pd", "Pd", "Pd", "Pd", "Pd", "Pd", "Si", "Si", "Si", "Si", "Si", "Si", "C", "C", "C", "C", "Si", "Si", "Si", "Si", "C", "C", "C", "C", "Si", "Si", "Si", "Si", "C", "C", "C", "C", "Si", "Si", "Si", "Si", "C", "C", "C", "C", "Si", "Si", "Si", "Si", "C", "C", "C", "C", "Si", "Si", "Si", "Si", "C", "C", "C", "C", "Si", "Si", "Si", "Si", "C", "C", "C", "C", "Si", "Si", "Si", "Si", "C", "C", "C", "C", "Si", "Si", "Si", "Si", "C", "C", "C", "C", "Si", "Si", "Si", "Si", "C", "C", "C", "C", "Si", "Si", "Si", "Si", "Si", "Pd", "Pd", "Pd", "Si", "Pd", "Pd", "V", "V", "V", "Pd", "Pd", "Pd", "Pd", "Pd", "Pd", "V", "V", "V", "Pd", "Pd", "Pd", "Pd", "Pd", "Pd"], "cartesian_positions_angstrom": [[1.421, 0.772, -17.241], [5.335, 3.011, -17.202], [3.424, 4.945, -17.186], [1.689, 3.244, -16.297], [5.878, 5.262, -16.087], [3.644, 1.243, -16.064], [6.151, 1.649, -14.873], [4.136, 3.61, -14.68], [1.883, 5.784, -14.467], [4.462, 6.002, -14.314], [1.596, 3.388, -14.048], [0.13, 0.004, -12.637], [5.871, 3.083, -12.59], [3.3, 3.099, -12.449], [2.996, 6.142, -12.443], [6.148, 1.536, -11.494], [6.135, 4.638, -11.487], [3.088, 1.539, -11.425], [3.09, 4.627, -11.37], [1.518, 1.559, -10.371], [1.513, 4.616, -10.359], [4.639, 1.523, -10.347], [4.638, 4.641, -10.33], [1.524, 0.011, -9.279], [4.631, 3.078, -9.269], [1.527, 3.082, -9.269], [4.627, 0.008, -9.242], [3.079, 3.08, -8.18], [3.07, 0.005, -8.176], [6.157, 3.078, -8.162], [0.005, 0.008, -8.158], [3.076, 4.62, -7.09], [3.076, 1.544, -7.086], [0.001, 4.62, -7.079], [0.002, 1.544, -7.072], [4.616, 4.62, -5.992], [1.54, 4.618, -5.99], [4.616, 1.541, -5.989], [1.541, 1.542, -5.986], [1.54, 0.0, -4.902], [1.54, 3.081, -4.9], [4.616, 0.001, -4.903], [4.616, 3.081, -4.903], [3.079, 3.079, -3.81], [3.079, 0.0, -3.81], [6.157, 3.079, -3.81], [6.157, 0.0, -3.81], [3.079, 4.618, -2.721], [3.079, 1.539, -2.721], [6.157, 4.618, -2.721], [6.157, 1.539, -2.721], [4.618, 1.539, -1.633], [4.618, 4.618, -1.633], [1.539, 1.539, -1.633], [1.539, 4.618, -1.633], [4.618, 3.079, -0.544], [4.618, 0.0, -0.544], [1.539, 3.079, -0.544], [1.539, 0.0, -0.544], [0.0, 0.0, 0.544], [0.0, 3.079, 0.544], [3.079, 0.0, 0.544], [3.079, 3.079, 0.544], [0.0, 1.539, 1.633], [0.0, 4.618, 1.633], [3.079, 1.539, 1.633], [3.079, 4.618, 1.633], [1.539, 4.618, 2.721], [1.539, 1.539, 2.721], [4.618, 4.618, 2.721], [4.618, 1.539, 2.721], [1.539, 0.0, 3.81], [1.539, 3.079, 3.81], [4.618, 0.0, 3.81], [4.618, 3.079, 3.81], [3.076, 3.078, 4.898], [3.076, -0.003, 4.904], [6.16, 3.078, 4.889], [6.16, -0.003, 4.899], [0.005, 1.548, 5.984], [0.002, 4.605, 5.988], [3.072, 1.542, 5.995], [3.074, 4.61, 6.004], [4.627, 1.548, 7.06], [4.627, 4.604, 7.077], [1.53, 1.548, 7.087], [1.528, 4.599, 7.09], [4.653, 0.007, 8.117], [1.51, 6.145, 8.159], [4.618, 3.068, 8.184], [1.526, 3.078, 8.221], [3.094, 0.066, 9.112], [6.145, 0.009, 9.313], [3.089, 3.024, 9.304], [6.132, 3.049, 9.326], [3.557, 4.893, 10.994], [3.062, 1.343, 11.033], [5.96, 4.626, 11.074], [6.144, 1.51, 11.176], [1.673, 3.143, 11.958], [1.872, 5.573, 12.545], [4.18, 3.227, 12.592], [4.43, 5.83, 13.582], [2.413, 1.612, 13.819], [0.186, 3.837, 13.833], [0.569, 6.197, 14.785], [2.696, 4.112, 14.706], [4.773, 1.98, 14.828], [5.067, 4.498, 15.969], [1.026, 2.436, 15.928], [3.063, 0.328, 15.968], [3.338, 2.79, 17.034], [5.426, 0.689, 17.073], [1.376, 4.757, 17.025], [1.62, 1.016, 18.171], [3.679, 5.102, 18.255], [5.754, 3.037, 18.161], [6.158, 5.434, 19.226], [2.006, 3.435, 19.372], [4.032, 1.415, 19.23]]}, "structure_relaxed_in_r2scan": {"lattice_angstrom": [[6.157, 0.0, 0.0], [0.0, 6.157, 0.0], [2.996, 2.863, 37.689]], "species": ["V", "V", "V", "Pd", "Pd", "Pd", "Pd", "Pd", "Pd", "Si", "Si", "Si", "Si", "Si", "Si", "C", "C", "C", "C", "Si", "Si", "Si", "Si", "C", "C", "C", "C", "Si", "Si", "Si", "Si", "C", "C", "C", "C", "Si", "Si", "Si", "Si", "C", "C", "C", "C", "Si", "Si", "Si", "Si", "C", "C", "C", "C", "Si", "Si", "Si", "Si", "C", "C", "C", "C", "Si", "Si", "Si", "Si", "C", "C", "C", "C", "Si", "Si", "Si", "Si", "C", "C", "C", "C", "Si", "Si", "Si", "Si", "C", "C", "C", "C", "Si", "Si", "Si", "Si", "C", "C", "C", "C", "Si", "Si", "Si", "Si", "Si", "Pd", "Pd", "Pd", "Si", "Pd", "Pd", "V", "V", "V", "Pd", "Pd", "Pd", "Pd", "Pd", "Pd", "V", "V", "V", "Pd", "Pd", "Pd", "Pd", "Pd", "Pd"], "cartesian_positions_angstrom": [[1.406, 0.815, -17.271], [5.358, 3.04, -17.184], [3.489, 4.896, -17.222], [1.749, 3.241, -16.313], [5.911, 5.256, -16.087], [3.624, 1.231, -16.091], [6.162, 1.66, -14.932], [4.157, 3.588, -14.653], [1.845, 5.804, -14.431], [4.444, 5.986, -14.376], [1.568, 3.422, -14.082], [0.092, -0.011, -12.646], [5.893, 3.087, -12.584], [3.264, 3.103, -12.463], [3.046, 6.136, -12.464], [6.144, 1.529, -11.504], [6.129, 4.634, -11.478], [3.086, 1.537, -11.436], [3.092, 4.624, -11.379], [1.516, 1.553, -10.38], [1.513, 4.61, -10.367], [4.636, 1.517, -10.351], [4.633, 4.64, -10.327], [1.523, 0.006, -9.28], [4.629, 3.073, -9.268], [1.526, 3.077, -9.274], [4.624, 0.007, -9.239], [3.076, 3.077, -8.184], [3.067, 0.004, -8.178], [6.157, 3.076, -8.167], [0.004, 0.006, -8.162], [3.074, 4.618, -7.091], [3.074, 1.542, -7.086], [0.002, 4.618, -7.081], [0.002, 1.542, -7.074], [4.616, 4.619, -5.995], [1.54, 4.616, -5.991], [4.615, 1.54, -5.992], [1.54, 1.542, -5.988], [1.54, -0.0, -4.901], [1.54, 3.079, -4.899], [4.616, -0.0, -4.902], [4.616, 3.08, -4.903], [3.079, 3.079, -3.81], [3.079, 0.0, -3.81], [6.157, 3.079, -3.81], [6.157, 0.0, -3.81], [3.079, 4.618, -2.721], [3.079, 1.539, -2.721], [6.157, 4.618, -2.721], [6.157, 1.539, -2.721], [4.618, 1.539, -1.633], [4.618, 4.618, -1.633], [1.539, 1.539, -1.633], [1.539, 4.618, -1.633], [4.618, 3.079, -0.544], [4.618, 0.0, -0.544], [1.539, 3.079, -0.544], [1.539, 0.0, -0.544], [0.0, 0.0, 0.544], [0.0, 3.079, 0.544], [3.079, 0.0, 0.544], [3.079, 3.079, 0.544], [0.0, 1.539, 1.633], [0.0, 4.618, 1.633], [3.079, 1.539, 1.633], [3.079, 4.618, 1.633], [1.539, 4.618, 2.721], [1.539, 1.539, 2.721], [4.618, 4.618, 2.721], [4.618, 1.539, 2.721], [1.539, 0.0, 3.81], [1.539, 3.079, 3.81], [4.618, 0.0, 3.81], [4.618, 3.079, 3.81], [3.077, 3.08, 4.902], [3.076, 0.0, 4.907], [6.159, 3.08, 4.894], [6.159, -0.001, 4.902], [0.005, 1.548, 5.984], [0.003, 4.61, 5.983], [3.074, 1.545, 5.993], [3.077, 4.615, 6.0], [4.626, 1.55, 7.067], [4.628, 4.612, 7.08], [1.531, 1.552, 7.091], [1.53, 4.607, 7.09], [4.648, 0.009, 8.13], [1.509, 6.15, 8.163], [4.624, 3.075, 8.177], [1.534, 3.087, 8.21], [3.087, 0.083, 9.125], [6.146, 0.004, 9.322], [3.096, 3.013, 9.292], [6.136, 3.08, 9.312], [3.576, 4.905, 11.02], [3.034, 1.357, 11.044], [5.955, 4.624, 11.109], [6.166, 1.556, 11.182], [1.691, 3.159, 11.957], [1.922, 5.556, 12.579], [4.152, 3.248, 12.626], [4.441, 5.778, 13.613], [2.391, 1.633, 13.85], [0.187, 3.832, 13.831], [0.572, 6.191, 14.809], [2.704, 4.095, 14.759], [4.769, 1.968, 14.844], [5.072, 4.487, 15.987], [1.016, 2.422, 15.931], [3.059, 0.318, 15.979], [3.332, 2.775, 17.07], [5.413, 0.679, 17.102], [1.374, 4.729, 17.058], [1.611, 1.016, 18.173], [3.679, 5.098, 18.28], [5.753, 3.015, 18.174], [6.17, 5.411, 19.233], [1.995, 3.42, 19.427], [4.024, 1.416, 19.27]]}}], "notes_on_the_results": {"notes": ["the search could add or remove atoms at the chemical potentials given, as if from a reservoir, and the interface energy includes what that gained; had the two crystals been their only source, with pure elements left over, the same cells would give 1.97 J/m², or less if those elements reacted in turn"]}, "run_times": ["structure search with the learned potential PET-MAD (120 atoms): 630 s on 16 vCPUs (AMD EPYC).", "r²SCAN relaxation in our DFT code (120 atoms): 91 s on 16 vCPUs (AMD EPYC).", "r²SCAN single point in our DFT code (120 atoms): 472 s on 16 vCPUs (AMD EPYC)."]}